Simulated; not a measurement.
{"formula": "NaSrVF6", "space_group": "P312", "property": "refractive index and optical absorption", "method": {"name": "r²SCAN+U by independent particles, moved to HSE06's gap, without excitons, local fields, phonons or spin–orbit coupling", "program": "dft", "known_error": "We have no test on magnets, and in our tests on 54 other crystals with direct gaps over 1.2 eV, it missed the refractive index measured below the gap by 3% on average."}, "notes": ["In a magnet one shift for all transitions is crude, and those within an ion's own shell, which colour many such crystals, are missing.", "The onsets share the error of HSE06's gap. In our tests on 44 magnetic insulators of 3d metals, HSE06 missed the measured gap, mostly an edge of absorption, by 0.7 eV on average, and was usually too wide.", "Coordinates of k are in the reciprocal axes of the conventional cell.", "The remaining notes are on the crystal's structure and ground state.", "In our tests on five chlorides and bromides, the gap in r²SCAN with a U was up to 1.5 eV too narrow. We have tested no fluoride, whose gap may be several eV too narrow.", "r²SCAN+U can choose the wrong magnetic order, or give one to a crystal that really has none."], "caution": "The crystal's structure or ground state is in some doubt; see the notes after the results.", "values": {"refractive_index_at_long_wavelengths": 1.43, "electronic_permittivity": 2.05, "refractive_index_at_589_nm": 1.44, "refractive_index_at_589_nm_by_polarisation": {"across c": 1.44, "along c": 1.43}, "birefringence_at_long_wavelengths": 0.01, "birefringence_at_589_nm": 0.01, "abbe_number": 80, "onset_of_direct_absorption_at_1_per_μm_eV": 7.3, "onset_above_band_gap_eV": 3.57, "onset_of_direct_absorption_at_10_per_μm_eV": 7.62, "direct_absorption_at_589_nm_per_μm": 0, "efficiency_of_an_ideal_solar_cell_0.5_μm_thick_by_direct_absorption_percent": 0.0}, "structure": {"cell": {"a": 5.518, "c": 5.075}, "sites": [["Na", "1a", 0, 0, 0], ["Sr", "1d", "1/3", "2/3", 0.5], ["V", "1e", "2/3", "1/3", 0], ["F", "6l", 0.3742, 0.0428, 0.7831]], "relaxed_in": "r²SCAN+U (U = 1 eV on V)", "starting_structure": "a calculated one from the Alexandria database"}, "ground_state": {"method": "r²SCAN+U", "program": "dft", "energy_above_hull_meV_per_atom": 22, "magnetic_order": "ferromagnetic", "kind_of_order_is_decided_in_this_method": false}, "notes_on_the_results": {"notes": ["Every transition is moved up by 1.84 eV, which makes the least direct gap 3.75 eV, as in HSE06. The band gap in HSE06 is 3.73 eV, and without phonons nothing is absorbed between the two.", "The transition across r²SCAN+U's least direct gap, at a point near k = (0, 0, 0.08), is forbidden or nearly so: its Kane energy 2|p|²/m is under 0.01 eV. No transition at that point up to 3.0 eV higher has a mean Kane energy of 1 eV.", "Direct absorption that is under 1 per μm, but can still matter in a thick piece, begins at the least direct gap of 3.75 eV.", "The polarisations' onsets lie close together: their spread, from where one reaches 1 per μm to where all do, is 0.04 eV.", "Up to 11 eV, the mean ε₂, smoothed by 0.1 eV, has peaks of 0.71 at 7.8 eV, 0.67 at 9.0 eV and 2.3 at 10.3 eV.", "The remaining notes are on the crystal's structure and ground state.", "Another structure of this formula, one from the Materials Project in space group P2_12_12_1, lies 13 meV per atom below the crystal.", "The magnetic order is undecided, since the lowest states are too close to rank with confidence.", "The gap depends on the order: in r²SCAN+U and on the same k-points, another state, with opposed spins and no net moment, has a gap that is 0.05 eV wider."]}, "run_times": {"this_property": ["HSE06 single point with band energies (9 atoms, 4×4×4 k-mesh, bands at 2 k-points, spin-polarised): 28 s on 16 vCPUs (Intel Xeon).", "r²SCAN+U single point with independent-particle optics (9 atoms, 392 k-points, 77 bands, k·p interpolation between the k-points, spin-polarised): 59 s on 4 vCPUs (AMD EPYC).", "r²SCAN+U single point with independent-particle optics (9 atoms, 392 k-points, 1 k-point for the optics, 24 empty bands, spin-polarised): 31 s on 4 vCPUs (AMD EPYC).", "Together these used 13 vCPU-minutes."]}}